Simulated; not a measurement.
{"formula": "SiP", "space_group": "Cmc2_1", "property": "Pockels effect", "method": {"name": "r²SCAN perturbation theory for χ⁽²⁾, the Raman tensors and the Born charges, and r²SCAN+rVV10 finite displacements for the vibrations at Γ, in a clamped cell at 0 K and at low optical frequency", "program": "The DFT code, with our own scripts for combining those by Veithen, Gonze and Ghosez's formula", "known_error": "In our tests on three crystals whose gaps in r²SCAN are under 1.5 eV, CdSe's r was 0.9 times the measured one, GaAs's 1.4 times, and CuCl's had the wrong sign."}, "notes": ["r is in Voigt's notation, with x, y and z along a, b and c. Symmetry gives the entries that aren't listed, and all change sign in the inverted crystal.", "Each largest value is over all polarisations of the light and directions of the field. The field's sense, which isn't given, is the one that makes r positive, and its parts' signs follow that.", "A field E changes the refractive index n by −n³rE/2.", "The remaining notes are on the crystal's structure and ground state.", "The gap in r²SCAN+rVV10 is typically 20 to 30% too narrow, by our tests."], "structure": {"cell": {"a": 3.518, "b": 20.508, "c": 13.829}, "sites": [["Si", "4a", 0, 0.0599, 0], ["Si", "4a", 0, 0.1707, 0.0416], ["Si", "4a", 0, 0.202, 0.6129], ["Si", "4a", 0, 0.205, 0.4438], ["Si", "4a", 0, 0.4326, 0.9288], ["Si", "4a", 0, 0.4356, 0.0981], ["P", "4a", 0, 0.0004, 0.6401], ["P", "4a", 0, 0.1138, 0.3521], ["P", "4a", 0, 0.2311, 0.9018], ["P", "4a", 0, 0.3106, 0.6423], ["P", "4a", 0, 0.3444, 0.1897], ["P", "4a", 0, 0.4589, 0.3993]], "relaxed_in": "r²SCAN+rVV10", "starting_structure": "a measured one from the Crystallography Open Database"}, "values": {"largest_r_pm_per_V": 0.24, "largest_n3r_pm_per_V": 5.78, "largest_n3r_over_the_permittivity_along_the_field_pm_per_V": 0.81, "of_the_largest_r": {"light_polarised": "at θ = 53° from z and φ = 90° from x", "field": "at θ = 60° from z and φ = 90° from x", "electrons_part_pm_per_V": 0.24, "ions_part_pm_per_V": 0.0, "clamped_permittivity_along_the_field": 9.36, "vibrations_that_give_most": [{"frequency_cm-1": 468, "part_pm_per_V": -0.02, "kinetic_energy": "66% on Si and 34% on P"}, {"frequency_cm-1": 500, "part_pm_per_V": -0.02, "kinetic_energy": "66% on Si and 34% on P"}, {"frequency_cm-1": 107, "part_pm_per_V": -0.02, "kinetic_energy": "56% on P and 44% on Si"}]}, "of_the_largest_n3r": {"light_polarised": "at θ = 67° from z and φ = 90° from x", "field": "at θ = 44° from z and φ = 90° from x", "refractive_index": 2.92, "r_pm_per_V": 0.23, "electrons_part_pm_per_V": 0.22, "ions_part_pm_per_V": 0.01, "vibrations_that_give_most": [{"frequency_cm-1": 107, "part_pm_per_V": -0.02, "kinetic_energy": "56% on P and 44% on Si"}]}, "of_the_largest_n3r_over_the_permittivity": {"light_polarised": "along b", "field": "along c", "refractive_index": 3.001, "r_pm_per_V": 0.2, "electrons_part_pm_per_V": 0.17, "ions_part_pm_per_V": 0.03, "clamped_permittivity_along_the_field": 6.78, "vibrations_that_give_most": [{"frequency_cm-1": 41, "part_pm_per_V": 0.02, "kinetic_energy": "51% on P and 49% on Si"}, {"frequency_cm-1": 107, "part_pm_per_V": -0.02, "kinetic_energy": "56% on P and 44% on Si"}]}, "r_pm_per_V": {"r42": 0.22, "r23": 0.2, "r51": 0.16, "r13": 0.12, "r33": -0.03}, "electrons_parts_pm_per_V": {"r42": 0.23, "r23": 0.17, "r51": 0.18, "r13": 0.13, "r33": -0.01}, "ions_parts_pm_per_V": {"r42": -0.01, "r23": 0.03, "r51": -0.02, "r13": 0.0, "r33": -0.02}, "refractive_indices_for_light_polarised": {"along a": 3.113, "along b": 3.001, "along c": 2.577}}, "ground_state": {"method": "r²SCAN+rVV10", "program": "dft", "energy_above_hull_meV_per_atom": 0, "magnetic_order": "none"}, "notes_on_the_results": {"notes": ["The electrons' response keeps r²SCAN's own gap, which is about 1.5 eV on its k-mesh, though a mesh can miss the band edges. The cell is clamped, as above its acoustic resonances, so the part that a piezoelectric strain adds is left out."]}, "run_times": {"this_property": ["r²SCAN DFPT Raman tensors and χ⁽²⁾ with their ground state (24 atoms, 20 k-points, 135-point k-mesh for the density and further k-points of its own for the field's response): 14 min on 16 vCPUs (AMD EPYC).", "r²SCAN+rVV10 finite-difference Γ-point phonons with their ground state (24 atoms, 40 k-points): 4.5 min on 16 vCPUs (AMD EPYC).", "r²SCAN DFPT permittivity and Born charges with their ground state (24 atoms, 40 k-points, further k-points of its own for the field's response): 90 s on 16 vCPUs (AMD EPYC).", "Together these used 5.3 vCPU-hours."]}}